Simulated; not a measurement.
{"formula": "Ni4RhPt", "space_group": "P4/mmm", "property": "optical response and colour of a metal", "method": {"name": "r²SCAN", "program": "dft", "known_error": "In our tests on 21 metals, its reflectance near 633 nm missed the measured one by 4 percentage points in the median, but by 19 to 28 in copper, TiN and AuAl₂, and in an earlier test by 38 in VN."}, "notes": ["The spectrum is that of independent particles, without local fields or spin–orbit coupling. The free electrons' damping isn't calculated, but taken as 0.1 eV. The transitions between bands are smeared by 0.1 eV, and their lifetimes, which would smooth peaks and dips, are left out.", "A reflectance is a flat surface's at normal incidence, and the colour is that of its mirror reflection in daylight. They and ε are means over polarisations. The film is free-standing and has that mean ε, and the sunlight is AM1.5G. The sphere is far smaller than the wavelength, and a value for a range is a mean over photon energy.", "These are the figures of the magnetic order that is given, and can change much with that order. The plasma energy and colour can be far off if the moments are false.", "The lowest plasmon is taken as the first energy at which ε₁ rises through zero with an ε₂ under 2, or under 5 if that zero is sharp.", "The remaining notes are on the crystal's structure and ground state.", "The magnetic orders were compared without spin–orbit coupling, which is strong on Rh, and can change which is lowest.", "r²SCAN can give a metal moments that are too large, or that the real one lacks, and can choose the wrong order."], "structure": {"cell": {"a": 2.622, "c": 10.556}, "sites": [["Ni", "2g", 0, 0, 0.3245], ["Ni", "2h", 0.5, 0.5, 0.17], ["Rh", "1a", 0, 0, 0], ["Pt", "1d", 0.5, 0.5, 0.5]], "relaxed_in": "r²SCAN", "starting_structure": "a calculated one from the Alexandria database"}, "values": {"unscreened_plasma_energy_of_free_electrons_eV": 6.8, "least_unscreened_plasma_energy_over_polarisations_eV": 5.98, "polarisation_of_plasmon_and_onset": "across c", "lowest_plasmon_eV": null, "interband_onset_eV": null, "reflectance_percent": {"450 nm": 69, "550 nm": 69, "633 nm": 73, "650 nm": 74}, "permittivity_at_633_nm": {"ε1": -18, "ε2": 22}, "interband_ε2": {"0.5 eV": 74, "0.75 eV": 46, "1 eV": 44, "1.25 eV": 42, "1.5 eV": 35, "2 eV": 21, "3 eV": 11, "5 eV": 5.2}, "plasmonic_quality_−ε1/ε2_at_633_nm": 0.81, "colour_CIELAB": {"L*": 87, "a*": 2, "b*": 1, "C*": 2}, "sunlight_absorbed_by_an_opaque_piece_percent": 25, "daylight_through_a_10_nm_film_percent": 18, "width_of_hyperbolic_range_eV": 0.0, "absorption_of_a_small_sphere_in_water_um2_per_um3": {"400 to 700 nm": 12, "700 to 1350 nm": 2.8}, "mean_interband_ε2_from_800_to_2500_nm": 46}, "ground_state": {"method": "r²SCAN", "program": "dft", "energy_above_hull_meV_per_atom": 54, "magnetic_order": "ferromagnetic"}, "notes_on_the_results": {"notes": ["The free electrons' plasma energy is 6.80 eV (7.2 across c and 6.0 along c). The plasmon is given for light polarised across c, where the crystal conducts best. That polarisation's ε₁ first rises through zero at 8.87 eV, but with an ε₂ of 2.6 that is too damped to count as a plasmon. With such a loss a zero counts only if its width is under a fifth of its energy, and this one's width is 4.98 eV. That polarisation has no plasmon up to 24 eV.", "For light polarised across c, the ε₂ of the transitions between bands is already over 1 at 0.3 eV, the lowest energy that is looked at, so no onset is given.", "The absorption of a small sphere of it in water has no strong, clear peak between 0.5 and 5 eV, but rises to 102 μm² per μm³ by 5 eV. The sphere's plasmon needs ε₁ near −3.5 and a small ε₂."]}, "run_times": {"this_property": ["r²SCAN single point with independent-particle optics (6 atoms, 1,352 k-points, 676-point k-mesh for the optics, 113 bands, k·p interpolation between the k-points, spin-polarised): 3.8 min on 4 vCPUs (Intel Xeon)."]}}